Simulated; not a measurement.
{"formula": "La5Co2Pd", "space_group": "I4/mcm", "property": "relaxed structure and formation energy", "method": {"name": "r²SCAN", "program": "dft", "known_error": "On magnetic metals in our tests, it missed measured formation enthalpies by 0.08 eV per atom and volumes by 2% on average. Its competing phases and elements may have used any of our builds. Put on one zero, their energies agreed within 0.13 meV per atom in nine of ten, but about one magnetic run in fifty ended in another state."}, "notes": ["A learned potential took the relaxation's first steps, and DFT finished it. No distortion of lower symmetry was looked for, except any that an order of spins or orbitals brings, so the crystal may be unstable against one.", "The hull is built from a list of measured and predicted phases of these elements, in the same method. Most of those were relaxed by a learned potential and then loosely by DFT, which in a few left the potential's cell as it was.", "In our tests the cohesive energies of 22 transition metals missed by 0.4 eV per atom on average, and a compound carries its elements' errors in proportion.", "The states at the Fermi level are averaged over about 0.1 eV.", "A label such as La1 counts that element's sites, in the structure's order.", "Our list of phases has no other structure of this formula, so none was compared.", "r²SCAN puts the magnetic metals Cr, Fe and Co too low in energy beside many of their compounds, so one that has been made can seem unstable, most of all where that element is among its competing phases. In our tests, the formation energies of CoSb, Co₂P, Zr₂Co, HfCo₂, FeGe, FeSi and Cr₃Si lay about 0.1 to 0.2 eV per atom above measured ones, but those of Pt's alloys with Cr or Fe (CrPt₃, FePt, FePt₃ and Fe₃Pt) lay about as far below."], "caution": "Some of these results are doubtful; see the notes after them.", "structure": {"cell": {"a": 7.648, "c": 14.127}, "sites": [["La", "4c", 0, 0, 0], ["La", "16l", 0.1648, 0.6648, 0.1343], ["Co", "8h", 0.3667, 0.8667, 0], ["Pd", "4a", 0, 0, 0.25]], "relaxed_in": "r²SCAN", "before_relaxation": {"source": "a calculated one from the Alexandria database", "space_group": "I4/mcm", "cell": {"a": 7.652, "c": 14.179}, "sites": [["La", "4c", 0, 0, 0], ["La", "16l", 0.1666, 0.6666, 0.1342], ["Co", "8h", 0.369, 0.869, 0], ["Pd", "4a", 0, 0, 0.25]]}}, "values": {"formation_energy_eV_per_atom": -0.171, "energy_above_hull_meV_per_atom": 89, "cohesive_energy_eV_per_atom": 4.32, "band_gap_eV": 0.0, "states_at_fermi_level_per_eV_per_atom": 0.79, "unenhanced_sommerfeld_coefficient_mJ_per_K2_per_mol_of_atoms": 1.87, "density_g_per_cm3": 7.39, "volume_Å3_per_atom": 25.82, "magnetic_order": "antiferromagnetic", "kind_of_order_is_decided_in_this_method": true, "net_moment_μB_per_formula_unit": 0.0, "dimensions_of_bonding": 3, "is_polar": false, "nearest_neighbours_Å": {"Co–Co": 2.88, "La–Co": 2.89, "La–Pd": 3.29}, "neighbours": {"La1": "4 Co at 2.98 Å, 8 La at 3.43 Å and 2 Pd at 3.53 Å", "La2": "3 Co (1 at 2.89 and 2 at 2.98 Å), 2 Pd at 3.29 Å and 11 La at 3.43 to 4.13 Å", "Co": "1 Co at 2.88 Å and 8 La (2 at 2.89 and 6 at 2.98 Å)", "Pd": "10 La (8 at 3.29 and 2 at 3.53 Å)"}, "lowest_mixture_of_other_formulas": [{"formula": "LaCo", "space_group": "P6_3/mmc", "share_of_atoms": 0.444, "formation_energy_eV_per_atom": -0.07, "structure_is_from": "our own calculations"}, {"formula": "La7Pd3", "space_group": "P6_3mc", "share_of_atoms": 0.417, "formation_energy_eV_per_atom": -0.534, "structure_is_from": "the Materials Project"}, {"formula": "La4Co", "space_group": "I4_1/amd", "share_of_atoms": 0.139, "formation_energy_eV_per_atom": -0.05, "structure_is_from": "Alexandria"}], "energy_above_that_mixture_meV_per_atom": 89}, "notes_on_the_results": {"notes": ["The formation energy is relative to double hcp La, ferromagnetic fcc Co (lower in r²SCAN than its usual form) and fcc Pd (ferromagnetic in r²SCAN, unlike the real metal; the moments lower that metal by about 10 meV per Pd atom).", "DFT often gives a metal weak moments that the real one lacks, so this one's may not be real."]}, "run_times": {"relaxation_and_ground_state": ["The learned potential PET-OMat, first guess at the structure, which DFT may not use (16 atoms): 13 s on 4 vCPUs (AMD EPYC).", "r²SCAN single point, 4 runs (16 atoms): from 18 s (5×5×5 k-mesh, light settings) to 57 s (3×3×3 k-mesh, spin-polarised) on 4 vCPUs, summing to 2.5 min.", "r²SCAN single point, 12 runs: from 13 s (16 atoms, 245 k-points) to 2.2 min (32 atoms, 64 k-points, spin-polarised, light settings) on 16 vCPUs, summing to 9.8 min.", "r²SCAN relaxation, 3 runs: from 12 s (16 atoms, 5×5×5 k-mesh, 6 steps) to 81 s (32 atoms, 75 k-points, spin-polarised, 5 steps) on 16 vCPUs, summing to 1.8 min.", "r²SCAN single point with band energies (32 atoms, 128 k-points, bands at 58 k-points, spin-polarised): 2.9 min on 16 vCPUs (AMD EPYC).", "Together these used 4.0 vCPU-hours."]}}